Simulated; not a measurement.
{"formula": "Mg2Co5SiB2", "space_group": "P4/mbm", "property": "Bader charges", "method": {"name": "r²SCAN, with Bader's analysis of the density", "program": "our DFT code", "known_error": "In our tests on over 100 crystals, our DFT code's and VASP's mean charges of an element differed by 0.01 e in the median, and by about 0.3 e at most, in perchlorates, where our DFT code's match a calculation with all the electrons."}, "notes": ["Sites are numbered by element in the order of the structure's list, and are given only where an element's atoms differ by 0.05 e or more.", "A Bader charge is not an oxidation state: in a salt it's usually smaller, and in an alloy it also counts how the atoms share the space.", "Our own script averages the atoms' charges, and gives any maximum of the density on a bond between two like atoms of a non-metal or metalloid to those atoms.", "Electrons between the atoms, as in an electride, count as an atom's unless the density has a maximum there."], "structure": {"cell": {"a": 8.645, "c": 2.72}, "sites": [["Mg", "4g", 0.1755, 0.6755, 0], ["Co", "2c", 0, 0.5, 0.5], ["Co", "8j", 0.0689, 0.2133, 0.5], ["Si", "2a", 0, 0, 0], ["B", "4g", 0.3768, 0.8768, 0]], "relaxed_in": "r²SCAN", "starting_structure": "a calculated one from the Alexandria database"}, "values": {"mean_charges_e": {"Mg": 1.61, "Co": -0.48, "Si": 0.19, "B": -0.51}, "charges_of_unlike_sites_e": {"Co1": -0.44, "Co2": -0.49}, "mean_basin_volumes_Å3": {"Mg": 4.8, "Co": 12.8, "Si": 11.8, "B": 8.2}}, "ground_state": {"method": "r²SCAN", "program": "our DFT code", "energy_above_hull_meV_per_atom": 0, "magnetic_order": "none"}, "run_times": {"this_property": ["Our DFT code, r²SCAN single point with Bader charges (20 atoms, 450 k-points): 23 s on 16 vCPUs (AMD EPYC)."]}}